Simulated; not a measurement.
{"formula": "FeNiP", "space_group": "P4/nmm", "property": "relaxed structure and formation energy", "method": {"name": "r²SCAN", "program": "dft", "known_error": "On magnetic metals in our tests, it missed measured formation enthalpies by 0.08 eV per atom and volumes by 2% on average. Its competing phases and elements may have used any of our builds. Put on one zero, their energies agreed within 0.13 meV per atom in nine of ten, but about one magnetic run in fifty ended in another state."}, "notes": ["A learned potential took the relaxation's first steps, and DFT finished it. No distortion of lower symmetry was looked for, except any that an order of spins or orbitals brings, so the crystal may be unstable against one.", "The hull is built from a list of measured and predicted phases of these elements, in the same method. Most of those were relaxed by a learned potential and then loosely by DFT, which in a few left the potential's cell as it was.", "In our tests the cohesive energies of 22 transition metals missed by 0.4 eV per atom on average, and a compound carries its elements' errors in proportion.", "The states at the Fermi level are averaged over about 0.1 eV.", "The formation energy is relative to ferromagnetic bcc Fe, ferromagnetic fcc Ni and black P (measured enthalpies usually start from red P or else from white P, which lies higher).", "r²SCAN puts the magnetic metals Cr, Fe and Co too low in energy beside many of their compounds, so one that has been made can seem unstable, most of all where that element is among its competing phases. In our tests, the formation energies of CoSb, Co₂P, Zr₂Co, HfCo₂, FeGe, FeSi and Cr₃Si lay about 0.1 to 0.2 eV per atom above measured ones, but those of Pt's alloys with Cr or Fe (CrPt₃, FePt, FePt₃ and Fe₃Pt) lay about as far below.", "In square sheets of Fe in tetrahedra, r²SCAN gives moments that are too large, and often a gap. Real crystals with such sheets are mostly metals, with smaller moments or, as in FeSe and LiFeAs, no magnetic order.", "r²SCAN can give a metal moments that are too large, or that the real one lacks, and can choose the wrong order."], "caution": "Some of these results are doubtful; see the notes after them.", "structure": {"origin_choice": 2, "cell": {"a": 3.437, "c": 5.771}, "sites": [["Fe", "2a", 0.75, 0.25, 0], ["Ni", "2c", 0.25, 0.25, 0.3655], ["P", "2c", 0.25, 0.25, 0.7379]], "relaxed_in": "r²SCAN", "before_relaxation": {"source": "a calculated one from the Alexandria database", "space_group": "P4/nmm", "origin_choice": 2, "cell": {"a": 3.491, "c": 5.623}, "sites": [["Fe", "2a", 0.75, 0.25, 0], ["Ni", "2c", 0.25, 0.25, 0.3629], ["P", "2c", 0.25, 0.25, 0.7488]]}}, "values": {"formation_energy_eV_per_atom": -0.335, "energy_above_hull_meV_per_atom": 101, "cohesive_energy_eV_per_atom": 4.57, "band_gap_eV": 0.0, "states_at_fermi_level_per_eV_per_atom": 0.4, "unenhanced_sommerfeld_coefficient_mJ_per_K2_per_mol_of_atoms": 0.94, "density_g_per_cm3": 7.09, "volume_Å3_per_atom": 11.36, "magnetic_order": "ferrimagnetic", "kind_of_order_is_decided_in_this_method": true, "net_moment_μB_per_formula_unit": 1.18, "dimensions_of_bonding": 3, "is_polar": false, "nearest_neighbours_Å": {"Ni–P": 2.15, "Fe–P": 2.29}, "neighbours": {"Fe": "4 P at 2.29 Å, 4 Fe at 2.43 Å and 4 Ni at 2.72 Å [FeP₄ tetrahedron, angles 97 to 116°]", "Ni": "5 P (1 at 2.15 and 4 at 2.50 Å) and 4 Fe at 2.72 Å", "P": "5 Ni (1 at 2.15 and 4 at 2.50 Å) and 4 Fe at 2.29 Å"}, "shortest_distances_of_other_pairs_Å": {"Ni–Ni": 2.88}, "lowest_mixture_of_other_formulas": [{"formula": "Ni2P", "space_group": "Fm-3m", "share_of_atoms": 0.5, "formation_energy_eV_per_atom": -0.524, "structure_is_from": "Alexandria"}, {"formula": "Fe3P", "space_group": "I-4", "share_of_atoms": 0.333, "formation_energy_eV_per_atom": -0.264, "structure_is_from": "the Materials Project"}, {"formula": "FeP", "space_group": "Pnma", "share_of_atoms": 0.167, "formation_energy_eV_per_atom": -0.45, "structure_is_from": "the Materials Project"}], "energy_above_that_mixture_meV_per_atom": 90}, "notes_on_the_results": {"notes": ["Through its 4 P, Fe shares edges with 4 Fe and 4 Ni, and corners with 4 Fe (Fe–P–Fe 97°) and 12 Ni. Through its 5 P, Ni shares edges with 4 Fe and 8 Ni, and corners with 12 Fe and 4 Ni (Ni–P–Ni 152°).", "The crystal lies 101 meV per atom above another structure of this formula, one built by analogy with a form of FeCoP, in space group Pnma. That structure has a formation energy of −0.436 eV per atom and 11.1 Å³ per atom, and is listed with 12 atoms in its primitive cell. On its own mesh of k-points, that structure's gap is zero in r²SCAN (a full calculation may find another magnetic order, and a gap that differs by about 1 eV).", "The Ni₂P in the mixture lies 33 meV per atom below a measured form, which is in space group P-62m (COD 1537576).", "Another structure of this formula, one from the Materials Project in space group P-62m, lies 89 meV per atom below the crystal."]}, "run_times": {"relaxation_and_ground_state": ["The learned potential PET-OMat, first guess at the structure, which DFT may not use (6 atoms): 8 s on 4 vCPUs (AMD EPYC).", "r²SCAN single point, 3 runs (6 atoms, spin-polarised): from 25 s (128 k-points) to 2.3 min (576 k-points, light settings) on 4 vCPUs (Intel Xeon), summing to 3.2 min.", "r²SCAN relaxation, 6 runs (spin-polarised): from 14 s (6 atoms, 576 k-points, 9 steps) to 1.8 min (12 atoms, 324 k-points, 12 steps) on 16 vCPUs, summing to 3.7 min.", "r²SCAN relaxation (6 atoms, 576 k-points, 7 steps): 15 s on 4 vCPUs (Intel Xeon).", "r²SCAN single point, 13 runs: from 6 s (6 atoms, 640 k-points, light settings) to 31 s (6 atoms, 1,568 k-points, spin-polarised) on 4 vCPUs (Intel Xeon), summing to 3.7 min.", "r²SCAN single point, 9 runs (spin-polarised): from 12 s (12 atoms, 384 k-points, light settings) to 35 s (24 atoms, 392 k-points) on 16 vCPUs, summing to 3.0 min.", "r²SCAN single point with band energies (6 atoms, 1,568 k-points, bands at 288 k-points, spin-polarised): 7 s on 16 vCPUs (AMD EPYC).", "Together these used 2.3 vCPU-hours."]}}